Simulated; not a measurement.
{"formula": "Fr2NaPuI6", "space_group": "Fm-3m", "property": "effective masses", "method": {"name": "r²SCAN+rVV10 without spin–orbit coupling or phonons, as the bare bands' conductivity masses, averaged over each edge's carriers at 300 K", "program": "The DFT code and BoltzTraP2 26.3.1"}, "notes": ["The distance to the next band is the least at one k-point, among the states within 0.1 eV of the edge.", "The masses are averaged over magnetic domains.", "The moments are held in their order, which a real crystal may have lost at 300 K. Another order, even of nearly the same energy, can halve or double a heavy mass.", "Values are capped at 50 mₑ. A heavier mass is only rough, and the interpolation's noise can make it far too light.", "In reality an actinide's 5f bands are much changed by spin–orbit coupling and by correlation, which are left out, so the figures for any edge that is made of them are only a rough guide.", "The remaining notes are on the crystal's structure and ground state.", "Nearly all the compounds of Fr from which the hull is built are copies of like elements' compounds, so a missing competing phase is likelier than usual.", "A partly filled 5f shell has several states in r²SCAN, and a calculation can end in one that is up to 0.1 eV per atom above the lowest, with another gap and another ranking of the magnetic orders.", "r²SCAN puts the filled 5f levels of plutonium too high and the empty ones too low, so the real gap may be much wider than r²SCAN's, as it was by 1.5 to 2 eV in our tests of three dioxides.", "With spin–orbit coupling a gap in r²SCAN+rVV10 is usually too narrow, so it needn't be nearer the real one than the gap without.", "r²SCAN+rVV10 can choose the wrong magnetic order, or give one to a crystal that really has none."], "caution": "Some of these results are doubtful; see the notes after them.", "values": {"electron_mass_mₑ": "over 50", "electron_density_of_states_mass_mₑ": 12, "effective_density_of_conduction_states_at_300_K_per_cm3": 9.8e+20, "distance_to_the_next_conduction_band_of_its_spin_eV": 0.07, "hole_mass_mₑ": "over 50", "hole_density_of_states_mass_mₑ": 20, "effective_density_of_valence_states_at_300_K_per_cm3": 2.3e+21, "distance_to_the_next_valence_band_of_its_spin_eV": 0.04}, "structure": {"cell": {"a": 12.252}, "sites": [["Fr", "8c", 0.25, 0.25, 0.25], ["Na", "4a", 0, 0, 0], ["Pu", "4b", 0.5, 0.5, 0.5], ["I", "24e", 0.2502, 0, 0]], "relaxed_in": "r²SCAN+rVV10", "starting_structure": "a guess, made by putting other elements into another crystal's structure, with its cell estimated from like compounds, by learned potentials and a fit to DFT's volumes"}, "ground_state": {"method": "r²SCAN+rVV10", "program": "dft", "energy_above_hull_meV_per_atom": 0, "magnetic_order": "antiferromagnetic", "kind_of_order_is_decided_in_this_method": false}, "notes_on_the_results": {"notes": ["Electrons: 69 mₑ in all directions. Their density-of-states mass, with all bands and valleys, is 11.5 mₑ. At the edge's own wavevector, the next band of its spin lies 0.08 eV higher. Among the states within 0.1 eV of the edge, that vertical distance falls to about 0.07 eV.", "Holes: 1100 mₑ in all directions. Their density-of-states mass, with all bands and valleys, is 20.4 mₑ. At the edge's own wavevector, the next band of its spin lies 0.06 eV lower. Among the states within 0.1 eV of the edge, that vertical distance falls to about 0.04 eV.", "HSE06 puts a band edge in another valley, so the masses may differ from these.", "The gap of these bands, 1.07 eV, is well under HSE06's, 3.00, so their edges may be other states than the real ones, or have other shapes.", "The magnetic cell is twice as large as the crystal's primitive cell. That folds the bands, so the next band can be the same one, brought from another wavevector.", "The remaining notes are on the crystal's structure and ground state.", "The ground state's moments on plutonium are the spins alone, without the orbital moments that spin–orbit coupling brings. The real moments on plutonium, and their order, may be quite different, or they may vanish.", "The magnetic order is undecided, since the states that were compared may fill their orbitals differently.", "The ground state's band edges weren't searched for again with spin–orbit coupling, so its gap with that may be too wide."], "on_the_method": {"known_error": "We have no test on magnets or on bands as narrow as its electrons' and holes', whose masses depend strongly on the functional, and whose real carriers often hop as small polarons."}}, "run_times": {"this_property": ["r²SCAN+rVV10 single point with band energies, 4 runs (20 atoms, 64 k-points, spin-polarised): from 7.2 min (bands at 21 k-points) to 20 min (bands at 320 k-points) on 16 vCPUs (Intel Xeon), summing to 56 min.", "BoltzTraP2, band interpolation and Boltzmann transport (20 atoms, 12 bands, 69 irreducible k-points): 3 s on 4 vCPUs (Intel Xeon).", "Together these used 15 vCPU-hours."]}}